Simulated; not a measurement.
{"formula": "Zr2WO4(PO4)2", "space_group": "Pbcn", "property": "point defect", "of": {"defect": "N on O's site", "site": ["O", "8d", 0.0701, 0.3503, 0.8727]}, "method": {"name": "HSE06 supercell at one k-point, with the atoms held where r²SCAN left them after a search in PBEsol, and corrected for its size", "program": "VASP 6.6.1, with our DFT code for the band gap and the permittivities, and pydefect 0.10.1 for the correction"}, "notes": ["Only the nearest neighbours are listed, so longer bonds may be left out.", "The remaining notes are on the crystal's structure and ground state.", "In a wide-gap oxide of Ti, V, Nb, Ta, Mo or W, the gap in r²SCAN is typically 0 to 15% below the measured edge of absorption, by our tests."], "caution": "Some of these results are doubtful; see the notes after them.", "values": {"host_band_gap_eV": 5.28, "stable_charges": [2, 1, 0, -1], "transition_levels": [{"charges": "+2/+1", "above_valence_band_eV": 0.98, "below_conduction_band_eV": 4.3}, {"charges": "+1/0", "above_valence_band_eV": 1.27, "below_conduction_band_eV": 4.01}, {"charges": "0/-1", "above_valence_band_eV": 2.0, "below_conduction_band_eV": 3.28}]}, "structure": {"cell": {"a": 12.385, "b": 9.23, "c": 9.407}, "sites": [["Zr", "8d", 0.1307, 0.226, 0.0479], ["W", "4c", 0, 0.5384, 0.25], ["P", "8d", 0.1433, 0.1169, 0.3947], ["O", "8d", 0.0279, 0.1698, 0.4168], ["O", "8d", 0.0701, 0.3503, 0.8727], ["O", "8d", 0.0939, 0.4263, 0.1602], ["O", "8d", 0.1517, 0.0449, 0.9289], ["O", "8d", 0.1764, 0.1412, 0.239], ["O", "8d", 0.2192, 0.2008, 0.4935]], "relaxed_in": "r²SCAN", "starting_structure": "a calculated one from the Materials Project"}, "ground_state": {"method": "r²SCAN", "program": "our DFT code", "energy_above_hull_meV_per_atom": 5, "magnetic_order": "none"}, "notes_on_the_results": {"notes": ["Charges from +3 to −1 were calculated, in a supercell of 68 atoms whose images lie 9.2 Å apart. There, at one mean-value k-point, away from Γ, VASP relaxed 19 defect structures with PBEsol, and then, with r²SCAN, the best at each charge that the defect held. A relaxation stops, often at its first step in the second functional, once it is predicted to gain under 4 meV more in the first or 8 meV in the second, and that gain is counted. One that runs out of steps may have up to 50 meV left. The size correction (after Kumagai and Oba) uses a static permittivity of 8.0 to 9.4 by axis. Of three sites it is on the one that is lowest at a charge of −1, by 0.65 and 0.73 eV in PBEsol. Its other charges were started only there, and on another site its levels may differ. Of the six sites that O has, only three were calculated.", "VASP then ran HSE06 on five of the defect's structures and on the perfect cell, with the atoms held. Those are the states that were stable in r²SCAN or might become so, and the hybrid hasn't tested any other charge. The valence-band top is the perfect cell's highest level, moved by r²SCAN's step from its k-point to the true top, and the gap of 5.3 eV is HSE06's by our DFT code. These values leave out spin–orbit coupling, which narrows the ground state's gap by 0.02 eV.", "As the Fermi level rises through the gap, the defect's charge goes from +2 to +1, then 0, then −1. (+2/+1) lies 0.98 eV above the valence-band top and 4.30 eV below the conduction-band bottom. (+1/0) lies 1.27 eV above the valence-band top and 4.01 eV below the conduction-band bottom. (0/−1) lies 2.00 eV above the valence-band top and 3.28 eV below the conduction-band bottom.", "Counting from the valence-band top, the study from r²SCAN's energies, in the same gap, has (+2/+1) at 0.99 eV; (+1/0) at 1.15 eV; (0/−1) at 2.04 eV.", "At a charge of −1, it has 1 W at 1.75 Å and 1 Zr at 2.10 Å, where O had 1 W at 1.77 Å and 1 Zr at 2.14 Å. At a charge of 0, with one unpaired electron and 68% of the atoms' spin on one N, it has 1 W at 1.85 Å and 1 Zr at 2.22 Å, where O had 1 W at 1.77 Å and 1 Zr at 2.14 Å. At a charge of +1, it has 1 O at 1.45 Å, 1 W at 1.90 Å and 1 Zr at 2.23 Å, where O had 1 W at 1.77 Å and 1 Zr at 2.14 Å, and lies 0.7 Å off the site, and one O atom has moved 0.8 Å towards the defect's site. At a charge of +2, with one unpaired electron and 60% of the atoms' spin on one N, it has 1 O at 1.35 Å and 1 Zr at 2.31 Å, where O had 1 W at 1.77 Å and 1 Zr at 2.14 Å (of which 1 W is now 2.07 Å away), and lies 0.8 Å off the site, and one O atom has moved 0.9 Å towards the defect's site.", "In r²SCAN another spin lay about as low at a charge of +1. The hybrid wasn't run with that spin, so such a charge may be more stable than it seems here.", "In the study in r²SCAN, the last hole at a charge of +2 is bound hardly more deeply, if at all, than one that traps itself in the perfect crystal, which gains 0.88 eV with its self-interaction avoided. So it may belong or pass to the host, and that charge may not be stable. In such a compound of W, HSE06's gap may be too wide as well as too narrow, and the levels' depths err with it."], "on_the_method": {"known_error": "Only two deep acceptors' levels were checked, which were 0.06 and 0.13 eV deeper than measured."}}, "run_times": {"this_property": ["Our DFT code, HSE06 single point with band energies (68 atoms, 4 k-points, bands at 3 k-points): 6.5 min on 32 vCPUs (AMD EPYC).", "Our DFT code, r²SCAN single point with band energies (68 atoms, 24 k-points, bands at 4 k-points): 24 s on 16 vCPUs (AMD EPYC).", "Our DFT code, r²SCAN DFPT Γ-point phonons, permittivity and Born charges with their ground state (68 atoms, 8 k-points, further k-points of its own for the field's response): 4.9 min on 16 vCPUs (AMD EPYC).", "pydefect, finite-size charge corrections, 25 runs: 2 to 4 s each on 4 vCPUs (AMD EPYC), summing to 70 s.", "Its runs, timed or not, include those on the perfect crystal, and the semilocal search for the defect's structures."]}}